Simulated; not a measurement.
{"formula": "SrAcAlS4", "space_group": "P2_1/m", "property": "relaxed structure and formation energy", "method": {"name": "r²SCAN+rVV10", "program": "dft", "known_error": "On compounds with a large volume per atom in our tests, it missed measured formation enthalpies by 0.06 eV per atom and volumes by 1.7% on average."}, "notes": ["A learned potential took the relaxation's first steps, and DFT finished it. No distortion of lower symmetry was looked for, except any that an order of spins or orbitals brings, so the crystal may be unstable against one.", "The values with spin–orbit coupling rest on a further run, with no atom moved. All the others leave it out.", "The hull is built from a list of measured and predicted phases of these elements, in the same method. Most of those were relaxed by a learned potential and then loosely by DFT, which in a few left the potential's cell as it was.", "A label such as S1 counts that element's sites, in the structure's order.", "Our list of phases has no other structure of this formula, so none was compared.", "Actinium has no stable isotope, so this crystal is radioactive.", "The gap in r²SCAN+rVV10 is typically 20 to 30% too narrow, by our tests."], "structure": {"cell": {"a": 6.717, "b": 6.659, "c": 8.267, "beta": 107.85}, "sites": [["Sr", "2e", 0.23, 0.25, 0.4316], ["Al", "2e", 0.7257, 0.25, 0.7961], ["Ac", "2e", 0.2783, 0.25, 0.9468], ["S", "2e", 0.9023, 0.25, 0.0762], ["S", "2e", 0.9259, 0.25, 0.6268], ["S", "4f", 0.4993, 0.005, 0.2578]], "relaxed_in": "r²SCAN+rVV10", "before_relaxation": {"source": "a calculated one from the Alexandria database", "space_group": "P2_1/m", "cell": {"a": 6.776, "b": 6.732, "c": 8.325, "beta": 107.5}, "sites": [["Sr", "2e", 0.233, 0.25, 0.4325], ["Al", "2e", 0.7299, 0.25, 0.8], ["Ac", "2e", 0.2776, 0.25, 0.9466], ["S", "2e", 0.9077, 0.25, 0.0778], ["S", "2e", 0.9295, 0.25, 0.6295], ["S", "4f", 0.4954, 0.0037, 0.2539]]}}, "values": {"formation_energy_eV_per_atom": -2.105, "energy_above_hull_meV_per_atom": 30, "cohesive_energy_eV_per_atom": 5.22, "band_gap_eV": 2.35, "gap_is_direct": false, "least_direct_gap_eV": 2.55, "density_g_per_cm3": 4.43, "volume_Å3_per_atom": 25.14, "magnetic_order": "none", "formation_energy_with_spin_orbit_eV_per_atom": -2.103, "band_gap_with_spin_orbit_eV": 2.35, "least_direct_gap_with_spin_orbit_eV": 2.56, "dimensions_of_bonding": 3, "is_polar": false, "nearest_neighbours_Å": {"Al–S": 2.22, "Ac–S": 2.96, "Sr–S": 2.97}, "neighbours": {"Sr": "8 S at 2.97 to 3.48 Å", "Al": "4 S (1 at 2.22, 2 at 2.23 and 1 at 2.26 Å) [AlS₄ tetrahedron, angles 99 to 115°]", "Ac": "8 S (6 at 2.96 to 3.09 and 2 at 3.53 Å) and 2 Al at 3.53 and 3.59 Å [1 more S at 4.00 Å]", "S1": "1 Al at 2.26 Å, 3 Ac (1 at 3.03 and 2 at 3.53 Å) and 1 Sr at 3.08 Å", "S2": "1 Al at 2.22 Å, 1 Ac at 2.96 Å and 3 Sr (1 at 2.97 and 2 at 3.48 Å)", "S3": "1 Al at 2.23 Å, 2 Ac at 3.02 and 3.09 Å and 2 Sr at 3.10 and 3.15 Å"}, "shortest_distances_of_other_pairs_Å": {"Sr–Al": 3.74}, "lowest_mixture_of_other_formulas": [{"formula": "SrAc2S4", "space_group": "I-42d", "share_of_atoms": 0.5, "formation_energy_eV_per_atom": -2.562, "structure_is_by_analogy": true}, {"formula": "SrAl2S4", "space_group": "Fddd", "share_of_atoms": 0.5, "formation_energy_eV_per_atom": -1.706, "structure_is_from": "the Materials Project"}], "energy_above_that_mixture_meV_per_atom": 30}, "notes_on_the_results": {"notes": ["Through its 8 S, Sr shares faces with 2 Ac, edges with 4 Sr, 3 Al and 2 Ac, and corners with 2 Sr, 2 Al and 4 Ac. Through its 4 S, Al shares edges with 3 Sr and 4 Ac, and corners with 2 Sr. Through its 8 S, Ac shares faces with 2 Sr, edges with 2 Sr, 4 Al and 4 Ac, and corners with 4 Sr and 2 Ac.", "The formation energy is relative to fcc Sr (ferromagnetic in r²SCAN+rVV10, unlike the real metal; the moments lower that metal by about 8 meV per Sr atom), fcc Al, fcc Ac and orthorhombic S₈.", "No moments survive from a start with parallel spins.", "The band gap is indirect, from Γ to the zone-boundary point k = (0.5, 0, 0). The least direct gap lies at the zone-boundary point k = (0.5, 0, 0). Here k is in the reciprocal axes of the conventional cell."]}, "run_times": {"relaxation_and_ground_state": ["The learned potential PET-MAD, first guess at the structure, which DFT may not use (14 atoms): 17 s on 4 vCPUs (AMD EPYC).", "r²SCAN+rVV10 single point, 2 runs (14 atoms): 20 s (3×3×3 k-mesh) and 65 s (24 k-points, spin-polarised) on 4 vCPUs (Intel Xeon).", "r²SCAN+rVV10 single point (14 atoms, 120 k-points): 26 s on 16 vCPUs (Intel Xeon).", "r²SCAN+rVV10 relaxation (14 atoms, 24 k-points, 6 steps): 61 s on 16 vCPUs (Intel Xeon).", "r²SCAN+rVV10 single point with band energies (14 atoms, 24 k-points, bands at 76 k-points): 19 s on 16 vCPUs (Intel Xeon).", "r²SCAN+rVV10 single point with band energies (14 atoms, 24 k-points, bands at 20 k-points): 34 s on 4 vCPUs (Intel Xeon).", "r²SCAN+rVV10+SOC single point with band energies (14 atoms, 3×3×3 k-mesh, bands at 14 k-points): 1.7 min on 16 vCPUs (Intel Xeon).", "Together these used 65 vCPU-minutes."]}}